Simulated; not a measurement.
{"formula": "Zr5Mn7", "space_group": "P-1", "property": "electric field gradients and quadrupole couplings", "method": {"name": "r²SCAN", "program": "dft", "known_error": "In our tests on 74 crystals, none a known magnet or with a U, 83 quadrupole couplings lay typically 10% from the measured ones, but small ones can be far off, and in four salts with nearly degenerate d orbitals Fe's Mössbauer splittings were mostly 1.6 to 3 times too large."}, "notes": ["The gradients are for atoms at rest. Vzz is the tensor's principal value of largest size. A coupling is the size of eQVzz/h, for the isotope's tabulated quadrupole moment Q (Stone, IAEA, INDC(NDS)-0833, 2021). A site's number counts its element's sites in the structure's order.", "The gradients are those of the magnetic state, whose order, uneven filling of the orbitals or slight distortion can give a site a gradient or an asymmetry that the structure's symmetry forbids. Where it makes a site's atoms differ, the largest is given. An NQR line leaves out the hyperfine field of that order, which would split it.", "The remaining notes are on the crystal's structure and ground state.", "A non-collinear magnetic order, of which none was calculated, may be lower.", "r²SCAN can give a metal moments that are too large, or that the real one lacks, and can choose the wrong order.", "r²SCAN's large moments on Mn made several metals' volumes over 5% too large in our tests."], "caution": "Some of these results are doubtful; see the notes after them.", "structure": {"cell": {"a": 5.267, "b": 5.303, "c": 8.7, "alpha": 89.6, "beta": 88.28, "gamma": 60.51}, "sites": [["Zr", "1a", 0, 0, 0], ["Zr", "2i", 0.3452, 0.3339, 0.9361], ["Zr", "2i", 0.3566, 0.3204, 0.564], ["Mn", "1b", 0, 0, 0.5], ["Mn", "2i", 0.1616, 0.6648, 0.2631], ["Mn", "2i", 0.166, 0.1898, 0.2577], ["Mn", "2i", 0.3435, 0.8259, 0.7404]], "relaxed_in": "r²SCAN", "starting_structure": "a guess, made by putting other elements into another crystal's structure, and relaxing or resizing it with learned potentials"}, "values": {"sites": {"Zr1": {"Vzz_1e21_V_per_m2": -4.97, "asymmetry": 0.76, "isotope": "91Zr", "quadrupole_coupling_size_MHz": 21.1, "highest_NQR_line_MHz": 5.81}, "Zr2": {"Vzz_1e21_V_per_m2": 2.66, "asymmetry": 0.91, "isotope": "91Zr", "quadrupole_coupling_size_MHz": 11.3, "highest_NQR_line_MHz": 3.04}, "Zr3": {"Vzz_1e21_V_per_m2": 1.75, "asymmetry": 0.44, "isotope": "91Zr", "quadrupole_coupling_size_MHz": 7.43, "highest_NQR_line_MHz": 2.15}, "Mn1": {"Vzz_1e21_V_per_m2": -0.98, "asymmetry": 0.56, "Vzz_axis": "at 85° to its shortest bond (to Mn)", "isotope": "55Mn", "quadrupole_coupling_size_MHz": 7.82, "highest_NQR_line_MHz": 2.22}, "Mn2": {"Vzz_1e21_V_per_m2": 1.56, "asymmetry": 0.4, "Vzz_axis": "at 79° to its shortest bond (to Mn)", "isotope": "55Mn", "quadrupole_coupling_size_MHz": 12.5, "highest_NQR_line_MHz": 3.63}, "Mn3": {"Vzz_1e21_V_per_m2": -1.02, "asymmetry": 0.8, "Vzz_axis": "at 18° to its shortest bond (to Mn)", "isotope": "55Mn", "quadrupole_coupling_size_MHz": 8.13, "highest_NQR_line_MHz": 2.22}, "Mn4": {"Vzz_1e21_V_per_m2": 1.4, "asymmetry": 0.32, "Vzz_axis": "at 50° to its shortest bond (to Mn)", "isotope": "55Mn", "quadrupole_coupling_size_MHz": 11.2, "highest_NQR_line_MHz": 3.29}}}, "ground_state": {"method": "r²SCAN", "program": "dft", "energy_above_hull_meV_per_atom": 47, "magnetic_order": "antiferromagnetic"}, "notes_on_the_results": {"notes": ["By Löwdin's projections, Mn2's d orbitals hold 5.61 electrons, and dxy + dx²−y² − (dxz + dyz)/2 − dz² is +0.04, with z along the axis of Vzz; Mn3's d orbitals hold 5.58 electrons, and dxy + dx²−y² − (dxz + dyz)/2 − dz² is −0.02, with z along the axis of Vzz; Mn4's d orbitals hold 5.64 electrons, and dxy + dx²−y² − (dxz + dyz)/2 − dz² is 0.00, with z along the axis of Vzz. These counts move charge from anions to cations, so they compare only between sites with like neighbours, and to about 0.03 electron. A positive imbalance makes Vzz more positive, but uneven p orbitals, which aren't counted, often outweigh it.", "At Zr1, Zr2 and Zr3, a coarser mesh of k-points may change the gradient by up to a quarter, or by 0.04 × 10²¹ V/m² where it is small.", "Where the asymmetry is near 1, Vzz's sign and axis say little.", "The remaining notes are on the crystal's structure and ground state.", "The crystal's relaxation began in space group P-3m1 with 12 atoms in the primitive cell, and didn't keep that symmetry."]}, "run_times": {"this_property": ["r²SCAN single point with electric field gradients (24 atoms, 504 k-points, spin-polarised): 4.3 min on 32 vCPUs (Intel Xeon).", "r²SCAN single point with electric field gradients (24 atoms, 240 k-points, spin-polarised): 90 s on 16 vCPUs (AMD EPYC).", "r²SCAN single point (24 atoms, 288 k-points, spin-polarised): 5.4 min on 16 vCPUs (Intel Xeon).", "Together these used 4.1 vCPU-hours."]}}